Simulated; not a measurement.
{"formula": "BaZn2(AsO4)2", "space_group": "P2_1/c", "property": "point defect", "of": {"defect": "Mo on As's site", "site": ["As", "4e", 0.4476, 0.7007, 0.067]}, "method": {"name": "r²SCAN supercell at one k-point, searched from several starting structures in PBEsol, corrected for its size, and set against HSE06's band edges", "program": "VASP 6.6.1, with our DFT code for the band edges and the permittivity, and pydefect 0.10.1 for the correction"}, "notes": ["The remaining notes are on the crystal's structure and ground state.", "The gap in r²SCAN is typically 20 to 30% too narrow, by our tests."], "caution": "Some of these results are doubtful; see the notes after them.", "structure": {"cell": {"a": 8.831, "b": 10.027, "c": 9.405, "beta": 91.41}, "sites": [["Ba", "4e", 0.2491, 0.0855, 0.1097], ["Zn", "4e", 0.0804, 0.6857, 0.0568], ["Zn", "4e", 0.4291, 0.0758, 0.7194], ["As", "4e", 0.0598, 0.0861, 0.7431], ["As", "4e", 0.4476, 0.7007, 0.067], ["O", "4e", 0.0093, 0.0638, 0.3076], ["O", "4e", 0.06, 0.1958, 0.6081], ["O", "4e", 0.0547, 0.6308, 0.6226], ["O", "4e", 0.2364, 0.08, 0.8174], ["O", "4e", 0.282, 0.6424, 0.0018], ["O", "4e", 0.4195, 0.1942, 0.5594], ["O", "4e", 0.4383, 0.6381, 0.6206], ["O", "4e", 0.4903, 0.1032, 0.2959]], "relaxed_in": "r²SCAN", "starting_structure": "a measured one from the Crystallography Open Database"}, "values": {"host_band_gap_eV": 5.2, "stable_charges": [1, 0], "transition_levels": [{"charges": "+1/0", "above_valence_band_eV": 4.27, "below_conduction_band_eV": 0.92}], "formation_energy_with_fermi_level_at_valence_band_top_eV": {"+1": -2.62, "0": 1.66, "-1": 6.92}, "formation_energy_with_fermi_level_in_mid_gap_eV": -0.02, "growth_for_these_energies": {"favours_the_defect": "most", "chemical_potentials_from_elements_at_0_K_eV": {"Mo": -3.81, "As": -1.02}, "in_equilibrium_with": ["solid Zn₇O₂(AsO₆)(AsO₄) (structure by analogy)", "solid Zn₃As₂O₆ from the Materials Project", "solid BaMoO₄ from the Materials Project", "solid ZnMoO₄ from the Materials Project"]}, "unpaired_electrons": {"+1": 0, "0": 1}, "capture_of_a_carrier": {"charge_before": 0, "captures": "hole", "zero_phonon_line_eV": 4.27, "relaxation_energy_eV": 1.12, "mean_phonon_energy_meV": 78, "huang_rhys_factor": 14.4, "classical_barrier_to_nonradiative_capture_eV": 2.21, "emission_peak_if_radiative_eV": 3.15, "emission_width_at_300_K_eV": 0.73}}, "ground_state": {"method": "r²SCAN", "program": "our DFT code", "energy_above_hull_meV_per_atom": 0, "magnetic_order": "none"}, "notes_on_the_results": {"notes": ["Charges from +1 to −1 were calculated, in a supercell of 104 atoms whose images lie 12.7 Å apart. There, at one mean-value k-point, away from Γ, VASP relaxed 13 defect structures with PBEsol, and then, with r²SCAN, the best at each charge that the defect held. A relaxation stops, often at its first step in the second functional, once it is predicted to gain under 4 meV more in the first or 8 meV in the second, and that gain is counted. One that runs out of steps may have up to 50 meV left. The size correction (after Kumagai and Oba) uses a static permittivity of 7.2 to 7.5 by axis. Of two sites it is on the one that is lowest at a charge of +1, by 0.24 eV in PBEsol. Its other charges were started only there, and on another site its levels may differ.", "Aligned by the mean electrostatic potential, HSE06's valence-band top lies 0.90 eV below r²SCAN's, and its conduction-band bottom 0.44 eV above r²SCAN's, whose gap is 3.86 eV with the supercell's settings. Unless it is said below, a deep level stays put while those edges move, so its depth changes by that edge's shift.", "No negative state was found to be stable in the gap (though the crossing (0/−1) lies only 0.07 eV inside the conduction band).", "At a charge of +1, it has 4 O at 1.76 to 1.79 Å, where As had 4 O at 1.69 Å. At a charge of 0, with one unpaired electron and 81% of the atoms' spin on one Mo, it has 4 O at 1.80 to 1.85 Å, where As had 4 O at 1.69 Å.", "At a charge of −1 it or the atoms near it can rearrange, but the best such structure that was found misses being stable by 0.07 eV where it comes nearest: it has 4 O at 1.80 to 1.93 Å, where As had 4 O at 1.69 Å, and lies 0.3 Å off the site, and one O atom has moved 1.1 Å off its site.", "At a charge of 0 the defect can capture a hole from the valence-band top, which frees 4.27 eV. The atoms then move, by 3.3 amu^½ Å in mass-weighted distance, and give 1.12 eV to phonons, so the emission peaks at 3.15 eV. Of that relaxation, 0.35 eV is the correction for the cell's size, mostly for the ions' polarisation beyond it. The motion and its forces are only those within the cell. By the forces that set off that motion, the phonons' mean energy is 78 meV, and so the Huang–Rhys factor is 14. That makes the band 0.70 eV wide at half its height in the cold, and 0.73 eV at 300 K. The two states' parabolas cross 2.2 eV up, which is the classical barrier to capture without light. Any error in HSE06's gap passes into these energies. Stiff modes rule the phonons' mean energy, so the Huang–Rhys factor is a lower bound. The hole is taken from its band's edge, though by this method it first traps itself in this crystal, by 0.83 eV, which would lower the zero-phonon line by as much. In our tests in GaN, this method's emission peaks were 0.15 to 0.9 eV too low.", "Where Mo has a partly filled d or f shell, its levels are less sure, since r²SCAN misplaces such a shell. At a charge of −1 the extra electrons spread widely from each of the search's usual starting structures that settled in PBEsol, whose conduction band lies too low. So four distorted starting structures were relaxed again at a k-point where that band lies 0.45 eV higher. The lowest structure that kept those electrons localised was relaxed in r²SCAN at the usual k-point, and kept them there too.", "O₂ is taken as no richer than at 1000 K and 1 bar, and all else is at 0 K. With the Fermi level less than 2.62 eV above the valence-band top its energy is below zero, so it would form until it had pushed the Fermi level back.", "Only the nearest neighbours are listed, so longer bonds may be left out. HSE06 often makes so wide a gap too narrow, by a few tenths of an eV or, in the widest, by over 2 eV, so levels may lie further from one edge or both than is given, and one just inside the true gap may be missed. The edges' error also passes into the formation energies of charged states, and of those with a shallow or localised carrier."], "on_the_method": {"known_error": "Twenty donors' levels were 0.15 eV from measured ones on average, but the seven deeper than 0.1 eV were 0.4 off and the worst 1.4; formation energies were 0.5 eV off for Schottky and Frenkel pairs, nearly all in halides, and a like calculation of neutral oxygen vacancies was 0.8 eV off."}}, "run_times": {"this_property": ["Our DFT code, r²SCAN single point (52 atoms, 16 k-points): 13 s on 16 vCPUs (AMD EPYC).", "Our DFT code, HSE06 single point (52 atoms, 8 k-points): 4.2 min on 32 vCPUs (AMD EPYC).", "Our DFT code, r²SCAN single point with band energies (52 atoms, 24 k-points, bands at 4 k-points): 19 s on 16 vCPUs (AMD EPYC).", "Our DFT code, r²SCAN DFPT Γ-point phonons, permittivity and Born charges with their ground state (52 atoms, 16 k-points, further k-points of its own for the field's response): 4.8 min on 16 vCPUs (AMD EPYC).", "pydefect, finite-size charge corrections, 16 runs: 1 to 3 s each on 4 vCPUs (AMD EPYC), summing to 37 s.", "Its runs, timed or not, include those on the perfect crystal, and any on an element, but not those behind its hull of competing phases."]}}